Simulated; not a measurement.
{"formula": "Sc2Co", "space_group": "I4/mcm", "property": "relaxed structure and ground state", "method": {"name": "r²SCAN+rVV10", "program": "dft", "in_general": "The crystal is relaxed with density functional theory in a plane-wave PAW code, using r²SCAN+rVV10, with spin. That is r²SCAN, a meta-GGA functional, with the nonlocal rVV10 term for dispersion forces. DFT starts from a learned potential's guess (PET-MAD or PET-OMat) where that lies near the starting structure, and from the starting structure too where the guess goes far. A few collinear magnetic orders are tried wherever a moment survives, and the relaxation keeps the starting symmetry unless such an order lowers it. All this is at 0 K, for perfectly ordered crystals, without zero-point energy, spin–orbit coupling or a Hubbard U.", "caveats": ["In our tests, without rVV10, r²SCAN made most magnetic metals' net moments too large, a few by over half. A weak moment can be several times too large, and even a large one may not be real.", "r²SCAN puts the magnetic metals Cr, Fe and Co too low in energy beside many of their compounds, so one that has been made can seem unstable, most of all where that element is among its competing phases. In our tests, the formation energies of CoSb, Co₂P, Zr₂Co, HfCo₂, FeGe, FeSi and Cr₃Si lay about 0.1 to 0.2 eV per atom above measured ones, but those of Pt's alloys with Cr or Fe (CrPt₃, FePt, FePt₃ and Fe₃Pt) lay about as far below."]}, "notes": ["r²SCAN puts the magnetic metals Cr, Fe and Co too low in energy beside many of their compounds, so one that has been made can seem unstable, most of all where that element is among its competing phases. In our tests, the formation energies of CoSb, Co₂P, Zr₂Co, HfCo₂, FeGe, FeSi and Cr₃Si lay about 0.1 to 0.2 eV per atom above measured ones, but those of Pt's alloys with Cr or Fe (CrPt₃, FePt, FePt₃ and Fe₃Pt) lay about as far below.", "In our tests, without rVV10, r²SCAN made most magnetic metals' net moments too large, a few by over half. A weak moment can be several times too large, and even a large one may not be real."], "values": {"volume_Å3_per_atom": 18.53, "density_g_per_cm3": 4.45, "formation_energy_eV_per_atom": -0.127, "cohesive_energy_eV_per_atom": 4.6, "band_gap_eV": 0.0, "magnetic_order": "antiferromagnetic", "net_spin_moment_μB_per_formula_unit": 0.0, "largest_atomic_spin_moment_μB": 0.83}, "structure": {"cell": {"a": 6.302, "c": 5.601}, "sites": [["Sc", "8h", 0.1792, 0.6792, 0], ["Co", "4a", 0, 0, 0.25]], "relaxed_in": "r²SCAN+rVV10", "starting_structure": "a measured one from the Crystallography Open Database", "before_relaxation": {"space_group": "I4/mcm", "cell": {"a": 6.377, "c": 5.618}, "sites": [["Sc", "8h", 0.1744, 0.6744, 0], ["Co", "4a", 0, 0, 0.25]]}}, "measured": ["Measured at an unlisted temperature: a = 6.377 Å and c = 5.618 Å (Havinga et al., Journal of the Less-Common Metals 27, 169, 1972; COD 1524513). The relaxed volume is 2.6% smaller. In the measured cell, the relaxed fractional coordinates put every atom within 0.05 Å of its measured place."], "notes_on_the_results": {"notes": ["Relaxed Sc₂Co: space group I4/mcm, 6 atoms in the primitive cell, 18.53 Å³ per atom, 4.45 g/cm³", "Neighbours: Sc has 4 Co at 2.71 Å and 11 Sc at 3.07 to 3.60 Å. Co has 8 Sc at 2.71 Å and 2 Co at 2.80 Å.", "Formation energy: −0.127 eV per atom, from hcp Sc (space group P6_3/mmc, ferromagnetic in r²SCAN+rVV10, unlike the real metal; the moments lower it by about 40 meV per atom) and ferromagnetic fcc Co (space group Fm-3m, lower in r²SCAN+rVV10 than its usual form).", "Cohesive energy: 4.60 eV per atom, from free atoms. The elements' own are Sc 4.21, Co 4.99. The calculated values leave out spin–orbit coupling, which lowers the cohesive energy of this crystal by 0.04 eV per atom, to 4.56. That estimate has only the changes in the elements' own cohesive energies.", "Magnetism: antiferromagnetic, with no net moment. Spins are opposed in all of the Co–Co pairs at 2.80 Å. The spins form alternating (001) layers, 2.8 Å apart. The moments within atomic spheres, whose radii are about 0.4 of each atom's shortest bond and so grow with it, are Co ±0.83 μB.", "This is the lowest state found from 17 collinear starts. On the structure relaxed from parallel spins, rougher runs with fewer k-points give the states these energies in meV per Co, by the share of pairs that are opposed: this order (all of Co–Co at 2.81 Å and none at 4.43 Å), −13.2; all of Co–Co at 2.81 Å and all at 4.43 Å, −2.0; Co opposed to Sc (all of Co–Sc at 2.69 Å, none of Co–Co at 2.81 Å and none at 4.43 Å) (0.2 μB on Sc and 0.4 μB on Co), 0. With each relaxed and with the full k-points, this state lies 14.5 meV per Co below the state that parallel spins led to. Some spins of a parallel start turned over by themselves, so there is no relaxed parallel state to compare with. The list leaves out the state without moments, which lies at +9.1.", "Band gap (r²SCAN+rVV10): none, so it is a metal. The density of states at the Fermi level, averaged over about 0.1 eV, is 0.97 per eV per atom."]}, "run_times": {"this_calculation": ["r²SCAN+rVV10 single point, 14 runs: from 10 s (6 atoms, 5×5×5 k-mesh, spin-polarised) to 46 s (6 atoms, 768 k-points, spin-polarised) on 4 vCPUs, summing to 6.5 min.", "r²SCAN+rVV10 single point, 7 runs (spin-polarised): from 8 s (12 atoms, 144 k-points, light settings) to 25 s (6 atoms, 7×7×7 k-mesh, light settings) on 16 vCPUs, summing to 98 s.", "r²SCAN+rVV10 relaxation, 2 runs (spin-polarised): 9 s (6 atoms, 7×7×7 k-mesh, 4 steps) and 16 s (12 atoms, 180 k-points, 5 steps) on 16 vCPUs (AMD EPYC).", "r²SCAN+rVV10 single point with band energies (12 atoms, 384 k-points, bands at 123 k-points, spin-polarised): 21 s on 16 vCPUs (AMD EPYC).", "Together these used 65 vCPU-minutes."]}}